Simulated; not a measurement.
{"formula": "KPrSiS4", "space_group": "P2_1", "property": "relaxed structure and formation energy", "method": {"name": "r²SCAN+rVV10", "program": "our DFT code", "known_error": "On compounds with a large volume per atom in our tests, it missed measured formation enthalpies by 0.06 eV per atom and volumes by 1.7% on average. Its competing phases and elements may have used any of our builds. Put on one zero, their energies agreed within 0.13 meV per atom in nine of ten, but about one magnetic run in fifty ended in another state."}, "notes": ["A learned potential took the relaxation's first steps, and DFT finished it. No distortion of lower symmetry was looked for, except any that an order of spins or orbitals brings, so the crystal may be unstable against one.", "The hull is built from a list of measured and predicted phases of these elements, in the same method. Most of those were relaxed by a learned potential and then loosely by DFT, which in a few left the potential's cell as it was.", "A label such as S1 counts that element's sites, in the structure's order.", "The formation energy is relative to bcc K, double hcp Pr, diamond Si and orthorhombic S₈.", "Pr is calculated as trivalent, with its 4f electrons held in the core, so their moment and levels are left out. Its PAW file is pslibrary's, regenerated with an added f projector that was set by agreement with VASP.", "Holding 4f in the core leaves false steps in formation energy from one lanthanide to the next. The energy above the hull mostly cancels these steps. A frozen 4f shell overstates the lanthanides' contraction. In our r²SCAN tests against measured cells, insulators' volumes were typically 2% too large with Pr or Nd and 1 to 2% too small with Dy to Tm, against 0.5% too large with Y, La or Lu.", "The gap in r²SCAN+rVV10 is usually too narrow, but the 4f levels that are left out, above all Pr's and Tb's, can really lie inside a wide gap, and make the real one narrower still."], "values": {"formation_energy_eV_per_atom": -1.659, "energy_above_hull_meV_per_atom": 0, "band_gap_eV": 2.94, "gap_is_direct": false, "least_direct_gap_eV": 2.98, "density_g_per_cm3": 3.17, "volume_Å3_per_atom": 25.18, "magnetic_order_without_4f_moments": "none", "dimensions_of_bonding": 3, "is_polar": true, "nearest_neighbours_Å": {"Si–S": 2.09, "Pr–S": 2.87, "K–S": 3.22}, "neighbours": {"K": "8 S at 3.22 to 3.52 Å", "Pr": "9 S (7 at 2.87 to 3.12 and 2 at 3.84 to 3.93 Å) and 3 Si (1 at 3.44, 1 at 3.47 and 1 at 3.74 Å)", "Si": "4 S (1 at 2.09 and 3 at 2.13 Å) [SiS₄ tetrahedron, angles 103 to 114°]", "S1": "1 Si at 2.09 Å, 1 Pr at 2.87 Å and 3 K (1 at 3.22, 1 at 3.37 and 1 at 3.52 Å)", "S2": "1 Si at 2.13 Å, 4 Pr (2 at 2.91 to 3.12 and 2 at 3.84 to 3.93 Å) and 1 K at 3.24 Å", "S3 and S4": "1 Si at 2.13 Å, 2 Pr at 2.91 to 2.96 Å and 2 K at 3.28 to 3.43 Å"}, "shortest_distances_of_other_pairs_Å": {"K–Si": 3.81}, "lowest_mixture_of_other_formulas": [{"formula": "Pr2SiS5", "space_group": "P2_1/c", "share_of_atoms": 0.571, "formation_energy_eV_per_atom": -1.838, "structure_is_from": "the Materials Project"}, {"formula": "K2SiS3", "space_group": "C2/m", "share_of_atoms": 0.429, "formation_energy_eV_per_atom": -1.309, "structure_is_by_analogy": true}], "energy_above_that_mixture_meV_per_atom": -47}, "measured": ["Measured on KPrSiS4 (monoclinic): density 3.161 g/cm³ (single crystal, X-ray density)."], "structure": {"cell": {"a": 6.523, "b": 6.617, "c": 8.574, "beta": 107.72}, "sites": [["K", "2a", 0.2223, 0, 0.4324], ["Pr", "2a", 0.2706, 0.0132, 0.9487], ["Si", "2a", 0.2864, 0.4885, 0.1879], ["S", "2a", 0.0917, 0.4878, 0.3423], ["S", "2a", 0.1018, 0.456, 0.9367], ["S", "2a", 0.4834, 0.7506, 0.2221], ["S", "2a", 0.4847, 0.75, 0.7655]], "relaxed_in": "r²SCAN+rVV10", "before_relaxation": {"source": "a calculated one from the Open Quantum Materials Database", "space_group": "P2_1", "cell": {"a": 6.569, "b": 6.653, "c": 8.764, "beta": 107.4}, "sites": [["K", "2a", 0.2223, 0, 0.4325], ["Pr", "2a", 0.2706, 0.0193, 0.9498], ["Si", "2a", 0.2837, 0.4911, 0.1832], ["S", "2a", 0.0882, 0.4904, 0.3349], ["S", "2a", 0.0996, 0.4518, 0.9381], ["S", "2a", 0.4789, 0.7547, 0.2149], ["S", "2a", 0.4843, 0.7548, 0.7704]]}}, "notes_on_the_results": {"notes": ["Through its 9 S, Pr shares faces with 2 Pr and 1 Si, edges with 2 Pr and 3 Si, and corners with 4 Pr. Through its 4 S, Si shares a face with 1 Pr, and edges with 3 Pr. That count leaves out K.", "Another structure of this formula, one built by analogy with a form of KLaSiS₄, in space group P2_1/m, lies 2 meV per atom above the crystal, which counts as a tie, and has nearly the same volume.", "No moments survive from a start with parallel spins.", "The band gap is indirect, from Γ to a point near k = (0.42, 0, −0.08). The least direct gap lies at a point near k = (0.42, 0, −0.08). Here k is in the reciprocal axes of the conventional cell."]}, "run_times": {"relaxation_and_ground_state": ["Our DFT code, r²SCAN+rVV10 single point (14 atoms, 24 k-points, spin-polarised): 17 s on 4 vCPUs (AMD EPYC).", "Our DFT code, r²SCAN+rVV10 single point (14 atoms, 120 k-points): 10 s on 16 vCPUs (AMD EPYC).", "Our DFT code, r²SCAN+rVV10 relaxation (14 atoms, 24 k-points, 7 steps): 13 s on 16 vCPUs (AMD EPYC).", "Our DFT code, r²SCAN+rVV10 single point with band energies, 2 runs (14 atoms, 24 k-points): 7 s (bands at 36 k-points) and 14 s (bands at 76 k-points) on 16 vCPUs (AMD EPYC).", "Together these used 13 vCPU-minutes."]}}